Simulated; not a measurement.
{"formula": "Ba4Pt9In13", "space_group": "P-6m2", "property": "relaxed structure and formation energy", "method": {"name": "r²SCAN", "program": "our DFT code", "known_error": "On alloys and other crystals with few anions or none in our tests, it missed measured formation enthalpies by 0.05 eV per atom and volumes by 1.5% on average. Its competing phases and elements may have used any of our builds. Put on one zero, their energies agreed within 0.13 meV per atom in nine of ten, but about one magnetic run in fifty ended in another state."}, "notes": ["A learned potential took the relaxation's first steps, and DFT finished it. No distortion of lower symmetry was looked for, except any that an order of spins or orbitals brings, so the crystal may be unstable against one.", "The values with spin–orbit coupling rest on a further run, with no atom moved. All the others leave it out. In our tests on six compounds, our DFT code and VASP differed by 0.01 eV per atom on average in the coupling's effect on the formation energy.", "The hull is built from a list of measured and predicted phases of these elements, in the same method. Most of those were relaxed by a learned potential and then loosely by DFT, which in a few left the potential's cell as it was.", "In our tests the cohesive energies of 22 transition metals missed by 0.4 eV per atom on average, and a compound carries its elements' errors in proportion.", "The states at the Fermi level are averaged over about 0.1 eV.", "A label such as Ba1 counts that element's sites, in the structure's order.", "The formation energy is relative to bcc Ba, fcc Pt and tetragonal In.", "Our list of phases has no other structure of this formula, so none was compared."], "values": {"formation_energy_eV_per_atom": -0.765, "energy_above_hull_meV_per_atom": 0, "cohesive_energy_eV_per_atom": 4.24, "band_gap_eV": 0.0, "states_at_fermi_level_per_eV_per_atom": 0.43, "unenhanced_sommerfeld_coefficient_mJ_per_K2_per_mol_of_atoms": 1.02, "density_g_per_cm3": 10.33, "volume_Å3_per_atom": 23.49, "magnetic_order": "none", "formation_energy_with_spin_orbit_eV_per_atom": -0.742, "band_gap_with_spin_orbit_eV": 0.0, "states_at_fermi_level_with_spin_orbit_per_eV_per_atom": 0.44, "dimensions_of_bonding": 3, "is_polar": false, "nearest_neighbours_Å": {"Pt–In": 2.7, "Ba–In": 3.54, "Ba–Pt": 3.55}, "neighbours": {"Ba1": "6 Pt at 3.55 Å and 12 In (6 at 3.67 and 6 at 3.87 Å)", "Ba2": "10 In at 3.54 to 3.85 Å and 6 Pt at 3.56 Å", "Pt1": "5 In (1 at 2.71, 2 at 2.73 and 2 at 2.78 Å) and 4 Ba at 3.56 Å", "Pt2": "6 In (2 at 2.81 and 4 at 2.84 Å), 2 Pt at 2.89 Å and 2 Ba at 3.56 Å", "Pt3": "7 In (1 at 2.70, 2 at 2.82 and 4 at 2.84 Å) and 2 Ba at 3.55 Å", "In1": "3 Pt at 2.71 Å and 6 Ba at 3.59 Å", "In2": "4 Pt (2 at 2.78 and 2 at 2.82 Å), 4 In at 3.26 Å and 4 Ba (2 at 3.67 and 2 at 3.80 Å) [distorted cuboctahedron]", "In3": "5 Pt (1 at 2.70 and 4 at 2.84 Å), 6 In (2 at 3.05 and 4 at 3.31 Å) and 2 Ba at 3.85 Å", "In4": "4 Pt (1 at 2.73, 1 at 2.81 and 2 at 2.84 Å), 5 In (1 at 3.02, 2 at 3.26 and 2 at 3.31 Å) and 3 Ba (2 at 3.54 and 1 at 3.87 Å)"}, "lowest_mixture_of_other_formulas": [{"formula": "BaPt4In6", "space_group": "P-6m2", "share_of_atoms": 0.635, "formation_energy_eV_per_atom": -0.703, "structure_is_from": "Alexandria"}, {"formula": "Ba3Pt4In4", "space_group": "Immm", "share_of_atoms": 0.211, "formation_energy_eV_per_atom": -0.833, "structure_is_from": "OQMD"}, {"formula": "BaPtIn2", "space_group": "Cmcm", "share_of_atoms": 0.154, "formation_energy_eV_per_atom": -0.779, "structure_is_from": "the Materials Project"}], "energy_above_that_mixture_meV_per_atom": -23}, "structure": {"cell": {"a": 12.488, "c": 4.522}, "sites": [["Ba", "1a", 0, 0, 0], ["Ba", "3k", 0.4625, 0.5375, 0.5], ["Pt", "3j", 0.208, 0.792, 0], ["Pt", "3j", 0.5894, 0.4106, 0], ["Pt", "3k", 0.8732, 0.1268, 0.5], ["In", "1c", "1/3", "2/3", 0], ["In", "3k", 0.1334, 0.8666, 0.5], ["In", "3k", 0.7482, 0.2518, 0.5], ["In", "6l", 0.3297, 0.0441, 0]], "relaxed_in": "r²SCAN", "before_relaxation": {"source": "a guess, made by putting other elements into another crystal's structure, and relaxing or resizing it with learned potentials", "space_group": "P-6m2", "cell": {"a": 12.528, "c": 4.488}, "sites": [["Ba", "1a", 0, 0, 0], ["Ba", "3k", 0.4627, 0.5373, 0.5], ["Pt", "3j", 0.2084, 0.7916, 0], ["Pt", "3j", 0.588, 0.412, 0], ["Pt", "3k", 0.8744, 0.1256, 0.5], ["In", "1c", "1/3", "2/3", 0], ["In", "3k", 0.1338, 0.8662, 0.5], ["In", "3k", 0.7489, 0.2511, 0.5], ["In", "6l", 0.3287, 0.0434, 0]]}}, "notes_on_the_results": {"notes": ["The relaxed crystal is itself among the listed phases, one built by analogy with a form of Sr₄Au₉In₁₃.", "No lower state came from starting with parallel spins."]}, "run_times": {"relaxation_and_ground_state": ["The learned potential PET-MAD, first guess at the structure, which DFT may not use (26 atoms): 13 s on 4 vCPUs (AMD EPYC).", "Our DFT code, r²SCAN single point, 2 runs (26 atoms): 69 s (72 k-points, light settings) and 91 s (20 k-points, spin-polarised) on 4 vCPUs (Intel Xeon).", "Our DFT code, r²SCAN single point, 3 runs (26 atoms): from 36 s to 60 s (both of those: 72 k-points, spin-polarised, light settings) on 16 vCPUs (Intel Xeon), summing to 2.3 min.", "Our DFT code, r²SCAN relaxation (26 atoms, 81 k-points, 5 steps): 54 s on 16 vCPUs (Intel Xeon).", "Our DFT code, r²SCAN single point with band energies (26 atoms, 144 k-points, bands at 70 k-points): 98 s on 16 vCPUs (Intel Xeon).", "Our DFT code, r²SCAN single point with density of states (26 atoms, 63 k-points, 504-point k-mesh for the density of states): 77 s on 16 vCPUs (Intel Xeon).", "Our DFT code, r²SCAN+SOC single point with density of states (26 atoms, 63 k-points, 504-point k-mesh for the density of states): 4.4 min on 16 vCPUs (Intel Xeon).", "Together these used 3.0 vCPU-hours."]}}